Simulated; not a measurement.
{"formula": "Ba3(BO3)(PO4)", "space_group": "P6_3mc", "property": "electronic permittivity and Born charges", "method": {"name": "HSE06 perturbation theory, with the ions held, on the structure from r²SCAN", "program": "dft", "known_error": "In our tests of HSE06 on 19 crystals without moments, the electronic permittivity was typically 2% from the measured one, and at worst 35% too low."}, "notes": ["Those differ slightly, which adds to the error of any difference between the runs, and can by itself fail a check.", "The indices and the reflectance, at normal incidence, hold well below the gap and above the vibrations, and the polarisability is by Clausius and Mossotti's relation. A single permittivity is a mean over directions, and the single index and the reflectance follow from the mean electronic permittivity. The principal indices are listed lowest first, and the birefringence is their spread.", "Tensors have x along a and y in the plane of a and b, and a Born tensor is that of the atom at its site's listed position, with a row for each direction of the field. An element's sites are numbered in the structure's order.", "The structure's stability wasn't tested in HSE06.", "The remaining notes are on the crystal's structure and ground state.", "The gap in r²SCAN is typically 20 to 30% too narrow, by our tests."], "caution": "Some of these results are doubtful; see the notes after them.", "structure": {"cell": {"a": 5.521, "c": 14.723}, "sites": [["Ba", "2a", 0, 0, 0], ["Ba", "2b", "1/3", "2/3", 0.1213], ["Ba", "2b", "1/3", "2/3", 0.8374], ["B", "2b", "1/3", "2/3", 0.4787], ["P", "2a", 0, 0, 0.2231], ["O", "2a", 0, 0, 0.3276], ["O", "6c", 0.1511, 0.8489, 0.6866], ["O", "6c", 0.4786, 0.5214, 0.478]], "relaxed_in": "r²SCAN", "starting_structure": "a calculated one from the Materials Project"}, "values": {"electronic_permittivity": 2.89, "refractive_index": 1.7, "principal_refractive_indices": [1.682, 1.709, 1.709], "birefringence": 0.027, "reflectance_below_the_gap": 0.067, "electronic_polarisability_Å3_per_formula_unit": 17.9, "electronic_permittivity_tensor": [[2.92, 0, 0], [0, 2.92, 0], [0, 0, 2.83]], "born_charges_e": [{"site": "Ba1", "mean": 2.71, "tensor": [[2.75, 0, 0], [0, 2.75, 0], [0, 0, 2.62]]}, {"site": "Ba2", "mean": 2.69, "tensor": [[2.83, 0, 0], [0, 2.83, 0], [0, 0, 2.43]]}, {"site": "Ba3", "mean": 2.69, "tensor": [[2.44, 0, 0], [0, 2.44, 0], [0, 0, 3.19]]}, {"site": "B", "mean": 2.08, "tensor": [[2.98, 0, 0], [0, 2.98, 0], [0, 0, 0.29]]}, {"site": "P", "mean": 3.09, "tensor": [[2.89, 0, 0], [0, 2.89, 0], [0, 0, 3.49]]}, {"site": "O1", "mean": -1.86, "tensor": [[-1.26, 0, 0], [0, -1.26, 0], [0, 0, -3.05]]}, {"site": "O2", "mean": -1.77, "tensor": [[-1.96, 0.25, 0.05], [0.25, -1.67, -0.03], [0.12, -0.07, -1.67]]}, {"site": "O3", "mean": -2.03, "tensor": [[-2.58, 0.33, 0.01], [0.33, -2.2, 0], [0.04, -0.02, -1.32]]}]}, "ground_state": {"method": "r²SCAN", "program": "dft", "energy_above_hull_meV_per_atom": 29, "magnetic_order": "none"}, "notes_on_the_results": {"notes": ["The field's k-mesh was a little too coarse. So HSE06's response is corrected by two thirds of the change that r²SCAN shows from that mesh to a converged one, since HSE06's electronic permittivity changed by about that share in our tests. Uncorrected, the mean electronic permittivity is 2.88."]}, "run_times": {"this_property": ["HSE06 single point (24 atoms, 9 k-points): 16 s on 16 vCPUs (AMD EPYC).", "HSE06 DFPT permittivity and Born charges with their ground state (24 atoms, 9 k-points): 5.0 min on 16 vCPUs (AMD EPYC).", "r²SCAN DFPT permittivity and Born charges with their ground state (24 atoms, 9 k-points): 98 s on 4 vCPUs (AMD EPYC).", "r²SCAN DFPT permittivity and Born charges with their ground state (24 atoms, 32 k-points, further k-points of its own for the field's response): 20 s on 16 vCPUs (AMD EPYC).", "Together these used 96 vCPU-minutes."]}}